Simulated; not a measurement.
{"series": "The ions of MoX5, in the gas", "what_changes": "the ligand X", "about": "These values are gathered from the members' own records, and the series may have further members that aren't given here. A pair of members is compared in the methods that have both. The methods disagree on it if two put it in opposite orders, each by more than any stated margin, and it's otherwise too close to tell if one is within that margin. Signs are counted likewise. A percentage is null where the mean size is within the margin. Agreement between methods doesn't show that they're right.", "quantities": [{"quantity": "the vertical ionisation energy, in eV", "methods_and_checks": ["Single points in PySCF, in a triple-zeta basis with diffuse functions (quadruple zeta for CCSD(T)), on ωB97X-D3(BJ) structures, with a shared spin–orbit shift and, unless the value is vertical, zero-point energy. A member may never have been made. The check that follows covers only the members that are marked as within it. On 24 measured vertical ionisation energies of transition metals' compounds (d⁰ and d¹⁰ halides and oxides, metallocenes and two carbonyls), ωB97M-V is off by a mean of 0.22 eV (2.3%), which passes the limit of 5% that was set beforehand, as do its trends."], "members": [{"member": "MoH5 (X = H)", "ωB97M-V": 8.97, "PBE0-D3(BJ)": 9.04, "r²SCAN-D4": 9.07, "B2GP-PLYP-D3(BJ)": 9.0, "CCSD(T)": 8.97}, {"member": "MoMe5 (X = Me)", "ωB97M-V": 7.14, "PBE0-D3(BJ)": 7.06, "r²SCAN-D4": 6.94, "B2GP-PLYP-D3(BJ)": 6.98, "CCSD(T)": 7.11}, {"member": "MoF5 (X = F)", "note": "CCSD(T) is unsure, since its triples move it by 0.86 eV for this value.", "ωB97M-V": 10.62, "PBE0-D3(BJ)": 10.45, "r²SCAN-D4": 9.87, "B2GP-PLYP-D3(BJ)": 10.19, "CCSD(T)": 10.38}, {"member": "MoCl5 (X = Cl)", "note": "ωB97M-V is 0.39 eV from CCSD(T) for this value, so the main value is unsure. CCSD(T) is unsure, since its triples move it by 0.68 eV for this value.", "ωB97M-V": 9.56, "PBE0-D3(BJ)": 9.25, "r²SCAN-D4": 8.87, "B2GP-PLYP-D3(BJ)": 8.86, "CCSD(T)": 9.17}, {"member": "MoBr5 (X = Br)", "note": "ωB97M-V is 0.44 eV from CCSD(T) for this value, so the main value is unsure.", "ωB97M-V": 9.14, "PBE0-D3(BJ)": 8.77, "r²SCAN-D4": 8.43, "B2GP-PLYP-D3(BJ)": 8.31, "CCSD(T)": 8.7}, {"member": "MoI5 (X = I)", "ωB97M-V": 8.32, "PBE0-D3(BJ)": 7.88, "r²SCAN-D4": 7.71, "B2GP-PLYP-D3(BJ)": 7.8, "CCSD(T)": 7.99}], "agreement": {"margin": 0.05, "all methods": {"on_each_member's_sign": {"agree": 6, "disagree": 0}, "on_each_pair's_order": {"agree": 13, "disagree": 2}}, "PBE0-D3(BJ) against ωB97M-V": {"on_each_member's_sign": {"agree": 6, "disagree": 0}, "on_each_pair's_order": {"agree": 14, "disagree": 1}, "mean_difference": -0.217, "mean_absolute_difference_as_percent_of_the_mean_size": 2.7, "mean_absolute_difference_in_changes_between_members_as_percent_of_their_mean_size": 16.7}, "r²SCAN-D4 against ωB97M-V": {"on_each_member's_sign": {"agree": 6, "disagree": 0}, "on_each_pair's_order": {"agree": 13, "disagree": 2}, "mean_difference": -0.477, "mean_absolute_difference_as_percent_of_the_mean_size": 5.7, "mean_absolute_difference_in_changes_between_members_as_percent_of_their_mean_size": 27.5}, "B2GP-PLYP-D3(BJ) against ωB97M-V": {"on_each_member's_sign": {"agree": 6, "disagree": 0}, "on_each_pair's_order": {"agree": 13, "disagree": 2}, "mean_difference": -0.435, "mean_absolute_difference_as_percent_of_the_mean_size": 5.0, "mean_absolute_difference_in_changes_between_members_as_percent_of_their_mean_size": 28.2}, "CCSD(T) against ωB97M-V": {"on_each_member's_sign": {"agree": 6, "disagree": 0}, "on_each_pair's_order": {"agree": 14, "disagree": 1}, "mean_difference": -0.238, "mean_absolute_difference_as_percent_of_the_mean_size": 2.7, "mean_absolute_difference_in_changes_between_members_as_percent_of_their_mean_size": 15.8}}}, {"quantity": "the adiabatic ionisation energy, in eV", "methods_and_checks": ["Single points in PySCF, in a triple-zeta basis with diffuse functions (quadruple zeta for CCSD(T)), on ωB97X-D3(BJ) structures, with a shared spin–orbit shift and, unless the value is vertical, zero-point energy. A member may never have been made. Each ion has the lowest form that any start reached. Other isomers weren't searched for, and may lie lower. The check that follows covers only the members that are marked as within it. On 23 measured adiabatic ionisation energies of transition metals' compounds (small oxides, carbonyls, Cp compounds and three monofluorides), ωB97M-V is off by a mean of 0.22 eV (2.9%), which passes the limit of 5% that was set beforehand, as do its trends."], "members": [{"member": "MoH5 (X = H)", "note": "MoH5⁺ has 2 new H–H contacts at a bonding distance (0.86 Å). So this value isn't comparable with an intact ion's.", "ωB97M-V": 7.37, "PBE0-D3(BJ)": 7.45, "r²SCAN-D4": 7.69, "B2GP-PLYP-D3(BJ)": 7.42, "CCSD(T)": 7.52}, {"member": "MoMe5 (X = Me)", "note": "MoMe5⁺ has 1 new Mo–H contact at a bonding distance (2.04 Å) and 1 new C–C contact at a bonding distance (1.53 Å). So this value isn't comparable with an intact ion's.", "ωB97M-V": 6.43, "PBE0-D3(BJ)": 6.39, "r²SCAN-D4": 6.54, "B2GP-PLYP-D3(BJ)": 6.63, "CCSD(T)": 6.7}, {"member": "MoF5 (X = F)", "ωB97M-V": 10.23, "PBE0-D3(BJ)": 10.07, "r²SCAN-D4": 9.68, "B2GP-PLYP-D3(BJ)": 9.97, "CCSD(T)": 10.1}, {"member": "MoCl5 (X = Cl)", "ωB97M-V": 9.47, "PBE0-D3(BJ)": 9.17, "r²SCAN-D4": 8.88, "B2GP-PLYP-D3(BJ)": 8.88, "CCSD(T)": 9.16}, {"member": "MoBr5 (X = Br)", "note": "ωB97M-V is 0.35 eV from CCSD(T) for this value, so the main value is unsure. The triplet of MoBr5⁺ lies too close to its singlet to be sure of its spin.", "ωB97M-V": 9.1, "PBE0-D3(BJ)": 8.75, "r²SCAN-D4": 8.48, "B2GP-PLYP-D3(BJ)": 8.37, "CCSD(T)": 8.75}, {"member": "MoI5 (X = I)", "note": "MoI5⁺ has 1 new I–I contact at a bonding distance (2.98 Å). So this value isn't comparable with an intact ion's. The methods disagree on the form of MoI5⁺: another is lower in ωB97M-V, by up to 0.13 eV. In r²SCAN-D4 the adiabatic ionisation energy is above the vertical one, by up to 0.14 eV in electronic energy, which a method's own lowest structures and states couldn't give. These are single points on ωB97X-D3(BJ)'s, so at least one of the two values is poor there. Its own record has more doubts.", "ωB97M-V": 8.15, "PBE0-D3(BJ)": 7.96, "r²SCAN-D4": 7.9, "B2GP-PLYP-D3(BJ)": 7.95, "CCSD(T)": 8.07}], "agreement": {"margin": 0.05, "all methods": {"on_each_member's_sign": {"agree": 6, "disagree": 0}, "on_each_pair's_order": {"agree": 15, "disagree": 0}}, "PBE0-D3(BJ) against ωB97M-V": {"on_each_member's_sign": {"agree": 6, "disagree": 0}, "on_each_pair's_order": {"agree": 15, "disagree": 0}, "mean_difference": -0.16, "mean_absolute_difference_as_percent_of_the_mean_size": 2.2, "mean_absolute_difference_in_changes_between_members_as_percent_of_their_mean_size": 11.3}, "r²SCAN-D4 against ωB97M-V": {"on_each_member's_sign": {"agree": 6, "disagree": 0}, "on_each_pair's_order": {"agree": 15, "disagree": 0}, "mean_difference": -0.263, "mean_absolute_difference_as_percent_of_the_mean_size": 4.8, "mean_absolute_difference_in_changes_between_members_as_percent_of_their_mean_size": 27.0}, "B2GP-PLYP-D3(BJ) against ωB97M-V": {"on_each_member's_sign": {"agree": 6, "disagree": 0}, "on_each_pair's_order": {"agree": 15, "disagree": 0}, "mean_difference": -0.255, "mean_absolute_difference_as_percent_of_the_mean_size": 4.0, "mean_absolute_difference_in_changes_between_members_as_percent_of_their_mean_size": 25.3}, "CCSD(T) against ωB97M-V": {"on_each_member's_sign": {"agree": 6, "disagree": 0}, "on_each_pair's_order": {"agree": 15, "disagree": 0}, "mean_difference": -0.075, "mean_absolute_difference_as_percent_of_the_mean_size": 2.5, "mean_absolute_difference_in_changes_between_members_as_percent_of_their_mean_size": 17.3}}}, {"quantity": "the adiabatic electron affinity, in eV", "methods_and_checks": ["Single points in PySCF, in a triple-zeta basis with diffuse functions (quadruple zeta for CCSD(T)), on ωB97X-D3(BJ) structures, with a shared spin–orbit shift and, unless the value is vertical, zero-point energy. A member may never have been made. Each ion has the lowest form that any start reached. Other isomers weren't searched for, and may lie lower. The check that follows covers only the members that are marked as within it. On 36 measured adiabatic electron affinities of transition metals' compounds (mostly oxides and carbonyls, with only two halides), ωB97M-V is off by a mean of 0.20 eV (9.8%), which passes the limit of 12% that was set beforehand, as do its trends."], "members": [{"member": "MoH5 (X = H)", "ωB97M-V": 1.6, "PBE0-D3(BJ)": 1.49, "r²SCAN-D4": 1.48, "B2GP-PLYP-D3(BJ)": 1.46, "CCSD(T)": 1.56}, {"member": "MoMe5 (X = Me)", "ωB97M-V": 1.29, "PBE0-D3(BJ)": 1.07, "r²SCAN-D4": 0.97, "B2GP-PLYP-D3(BJ)": 1.03, "CCSD(T)": 1.19}, {"member": "MoF5 (X = F)", "ωB97M-V": 3.35, "PBE0-D3(BJ)": 3.17, "r²SCAN-D4": 2.88, "B2GP-PLYP-D3(BJ)": 3.25, "CCSD(T)": 3.36}, {"member": "MoCl5 (X = Cl)", "ωB97M-V": 4.39, "PBE0-D3(BJ)": 4.1, "r²SCAN-D4": 3.89, "B2GP-PLYP-D3(BJ)": 3.98, "CCSD(T)": 4.2}, {"member": "MoBr5 (X = Br)", "ωB97M-V": 4.44, "PBE0-D3(BJ)": 4.12, "r²SCAN-D4": 3.94, "B2GP-PLYP-D3(BJ)": 3.87, "CCSD(T)": 4.19}, {"member": "MoI5 (X = I)", "note": "ωB97M-V is 0.37 eV from CCSD(T) for this value, so the main value is unsure. In r²SCAN-D4 the adiabatic affinity is above the vertical detachment energy, by up to 0.10 eV in electronic energy, which a method's own lowest structures and states couldn't give. These are single points on ωB97X-D3(BJ)'s, so at least one of the two values is poor there.", "ωB97M-V": 4.44, "PBE0-D3(BJ)": 4.07, "r²SCAN-D4": 3.92, "B2GP-PLYP-D3(BJ)": 3.68, "CCSD(T)": 4.07}], "agreement": {"margin": 0.05, "all methods": {"on_each_member's_sign": {"agree": 6, "disagree": 0}, "on_each_pair's_order": {"agree": 12, "disagree": 0, "too_close_to_tell": 3}}, "PBE0-D3(BJ) against ωB97M-V": {"on_each_member's_sign": {"agree": 6, "disagree": 0}, "on_each_pair's_order": {"agree": 12, "disagree": 0, "too_close_to_tell": 3}, "mean_difference": -0.248, "mean_absolute_difference_as_percent_of_the_mean_size": 7.6, "mean_absolute_difference_in_changes_between_members_as_percent_of_their_mean_size": 7.1}, "r²SCAN-D4 against ωB97M-V": {"on_each_member's_sign": {"agree": 6, "disagree": 0}, "on_each_pair's_order": {"agree": 12, "disagree": 0, "too_close_to_tell": 3}, "mean_difference": -0.405, "mean_absolute_difference_as_percent_of_the_mean_size": 12.5, "mean_absolute_difference_in_changes_between_members_as_percent_of_their_mean_size": 10.2}, "B2GP-PLYP-D3(BJ) against ωB97M-V": {"on_each_member's_sign": {"agree": 6, "disagree": 0}, "on_each_pair's_order": {"agree": 12, "disagree": 0, "too_close_to_tell": 3}, "mean_difference": -0.373, "mean_absolute_difference_as_percent_of_the_mean_size": 11.5, "mean_absolute_difference_in_changes_between_members_as_percent_of_their_mean_size": 18.7}, "CCSD(T) against ωB97M-V": {"on_each_member's_sign": {"agree": 6, "disagree": 0}, "on_each_pair's_order": {"agree": 12, "disagree": 0, "too_close_to_tell": 3}, "mean_difference": -0.157, "mean_absolute_difference_as_percent_of_the_mean_size": 4.9, "mean_absolute_difference_in_changes_between_members_as_percent_of_their_mean_size": 10.4}}}, {"quantity": "the peak of the total cross section for ionisation by electrons, in Å²", "methods_and_checks": ["The binary-encounter-Bethe (BEB) model, on PySCF's Hartree–Fock orbitals with its threshold moved to DFT's ionisation energy, or on G₀W₀'s levels from ωB97X-D3(BJ). Both have core potentials beyond Ne. On 1 measured peak cross section of a transition metal's compound, BEB on Hartree–Fock's levels is off by 0.30 Å² (2.0%), but that is too few to judge."], "members": [{"member": "MoH5 (X = H)", "BEB on Hartree–Fock's levels": 7.52, "BEB on G₀W₀'s levels": 8.38}, {"member": "MoMe5 (X = Me)", "BEB on Hartree–Fock's levels": 20.7, "BEB on G₀W₀'s levels": 24.0}, {"member": "MoF5 (X = F)", "BEB on Hartree–Fock's levels": 7.88, "BEB on G₀W₀'s levels": 9.94}, {"member": "MoCl5 (X = Cl)", "BEB on Hartree–Fock's levels": 18.4, "BEB on G₀W₀'s levels": 21.9}, {"member": "MoBr5 (X = Br)", "BEB on Hartree–Fock's levels": 22.9, "BEB on G₀W₀'s levels": 27.0}, {"member": "MoI5 (X = I)", "BEB on Hartree–Fock's levels": 29.5, "BEB on G₀W₀'s levels": 34.6}], "agreement": {"BEB on G₀W₀'s levels against BEB on Hartree–Fock's levels": {"on_each_member's_sign": {"agree": 6, "disagree": 0}, "on_each_pair's_order": {"agree": 15, "disagree": 0}, "mean_difference": 3.15, "mean_absolute_difference_as_percent_of_the_mean_size": 17.7, "mean_absolute_difference_in_changes_between_members_as_percent_of_their_mean_size": 17.5}}}, {"quantity": "the mean static electronic polarisability, in Å³", "methods_and_checks": ["ωB97M-V without its VV10 term, in PySCF, with all electrons in x2c-TZVPPall and diffuse functions. The polarisability is the electronic part alone, from the dipole in small static fields. The check that follows covers only the members that are marked as within it. On 16 measured polarisabilities (of hydrides, halides, three metallocenes and OsO4), ωB97M-V is off by a mean of 0.31 Å³ (3.6%), which passes the limit of 6% that was set beforehand, as do its trends."], "members": [{"member": "MoH5 (X = H)", "ωB97M-V": 7.39}, {"member": "MoMe5 (X = Me)", "ωB97M-V": 17.7}, {"member": "MoF5 (X = F)", "ωB97M-V": 6.38}, {"member": "MoCl5 (X = Cl)", "ωB97M-V": 18.4}, {"member": "MoBr5 (X = Br)", "ωB97M-V": 24.0}, {"member": "MoI5 (X = I)", "ωB97M-V": 34.8}]}]}